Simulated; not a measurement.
{"formula": "Sc4Zr5", "space_group": "I4/mmm", "property": "orbital make-up of the electronic states", "method": {"name": "r²SCAN, with Löwdin's projections of the states", "program": "our DFT code", "known_error": "In our tests on 61 crystals, our DFT code and VASP agreed within 0.05 eV on a centre and 1 point on a share nine times in ten, but another choice of orbitals often changes a share by 10 to 60% of itself, and typically moves a centre by 0.1 eV, or by 0.3 for an early metal's d and 0.7 for a metal's p."}, "notes": ["Our DFT code projects the states on free atoms' orbitals, made orthogonal by Löwdin's method, and our own script averages over energy, so counts and shares are approximate.", "A shell's centre is the mean energy of the middle 80% of its filled states, over all its element's atoms, and its marks are the means around their 10% and 90% points. Its count includes its share of the bonds, so a formally empty shell has one too.", "Energies are from the Fermi level, and states are counted down to −17 eV. A shell may have gaps between its marks, so its centre is a mean and needn't be a level. Weight in a distant band can pull a mark far out, and the centre too.", "Densities of states are of both spins, and are converged to about 5%, except beside narrow peaks and in dips. Those at the Fermi level are averaged over about 0.1 eV, so beside a steep edge they take in its tail.", "The rest of the states lies in shells that aren't named, such as most elements' outer s, or in no orbital, as between the atoms. Most metals' empty p shells aren't projected on, so their neighbours' counts and shares take in part of that weight.", "The d shell of Sc is wide enough to take in part of the neighbours' states, so its weight in the filled states and at the Fermi level can be too high."], "values": {"filled_shells": {"Sc 3d": {"electrons_per_atom": 1.8, "centre_eV": -1.06, "lower_mark_eV": -2.3, "upper_mark_eV": -0.2}, "Zr 4d": {"electrons_per_atom": 3.2, "centre_eV": -1.23, "lower_mark_eV": -2.4, "upper_mark_eV": -0.3}}, "states_at_the_fermi_level_per_eV_per_atom": 1.37, "mean_states_per_eV_per_atom_in_ranges_from_the_fermi_level": {"−1.5 to 0 eV": 1.27, "−0.3 to 0 eV": 1.31, "0 to 0.3 eV": 1.26, "0 to 1.5 eV": 1.42}, "shares_at_the_fermi_level_percent": {"Zr 4d": 51, "Sc 3d": 33, "the rest": 16}, "states_at_the_fermi_level_per_eV_per_atom_of_its_element": {"Sc 3d": 1.02, "Zr 4d": 1.26}}, "structure": {"cell": {"a": 9.702, "c": 4.556}, "sites": [["Sc", "8i", 0.3255, 0, 0], ["Zr", "2a", 0, 0, 0], ["Zr", "8h", 0.3362, 0.3362, 0]], "relaxed_in": "r²SCAN", "starting_structure": "a calculated one from the Alexandria database"}, "ground_state": {"method": "r²SCAN", "program": "our DFT code", "energy_above_hull_meV_per_atom": 67, "magnetic_order": "none"}, "notes_on_the_results": {"notes": ["Within 1.5 eV of the Fermi level the density of states, per eV and atom and averaged over about 0.1 eV, is highest (1.73) at +0.60 eV. Within 1.5 eV of the Fermi level it is lowest (1.04) at −0.95 eV."]}, "run_times": {"this_property": ["Our DFT code, r²SCAN single point with density of states (9 atoms, 9×9×9 k-mesh, 16×16×16 k-mesh for the density of states): 27 s on 16 vCPUs (AMD EPYC)."]}}